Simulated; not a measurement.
{"formula": "HgInZrI6", "space_group": "P312", "property": "relaxed structure and formation energy", "method": {"name": "r²SCAN+rVV10", "program": "our DFT code"}, "notes": ["A learned potential took the relaxation's first steps, and DFT finished it. No distortion of lower symmetry was looked for, except any that an order of spins or orbitals brings, so the crystal may be unstable against one.", "The values with spin–orbit coupling rest on a further run, with no atom moved and the spins started along c. All the others leave it out. In our tests on six compounds, our DFT code and VASP differed by 0.01 eV per atom on average in the coupling's effect on the formation energy.", "The hull is built from a list of measured and predicted phases of these elements, in the same method. Most of those were relaxed by a learned potential and then loosely by DFT, which in a few left the potential's cell as it was.", "In our tests the cohesive energies of 22 transition metals missed by 0.4 eV per atom on average, and a compound carries its elements' errors in proportion.", "Our list of phases has no other structure of this formula, so none was compared.", "Its gap is called direct or indirect in the zone of the magnetic cell, which is twice as large as the crystal's primitive cell and folds its bands.", "r²SCAN+rVV10 can choose the wrong magnetic order, or give one to a crystal that really has none."], "caution": "Some of these results are doubtful; see the notes after them.", "values": {"formation_energy_eV_per_atom": -0.684, "energy_above_hull_meV_per_atom": 105, "cohesive_energy_eV_per_atom": 2.69, "band_gap_eV": 0.21, "gap_is_direct": false, "least_direct_gap_eV": 0.31, "density_g_per_cm3": 4.89, "volume_Å3_per_atom": 44.04, "magnetic_order": "antiferromagnetic", "kind_of_order_is_decided_in_this_method": false, "net_moment_μB_per_formula_unit": 0.0, "formation_energy_with_spin_orbit_eV_per_atom": -0.662, "band_gap_with_spin_orbit_eV": 0.15, "dimensions_of_bonding": 3, "is_polar": false, "nearest_neighbours_Å": {"Zr–I": 2.88, "In–I": 3.02, "Hg–I": 3.58}, "neighbours": {"Hg": "6 I at 3.58 Å [HgI₆ octahedron, angles 82 to 100°]", "In": "6 I at 3.02 Å [InI₆ octahedron, angles 83 to 95°]", "Zr": "6 I at 2.88 Å [ZrI₆ octahedron, angles 88 to 95°]", "I": "1 Zr at 2.88 Å, 1 In at 3.02 Å (Zr–I–In 95°) and 1 Hg at 3.58 Å"}, "lowest_mixture_of_other_formulas": [{"formula": "ZrI4", "space_group": "P2/c", "share_of_atoms": 0.417, "formation_energy_eV_per_atom": -1.061, "structure_is_from": "the Materials Project"}, {"formula": "In2ZrI6", "space_group": "P2_1/c", "share_of_atoms": 0.25, "formation_energy_eV_per_atom": -0.842, "structure_is_from": "Alexandria"}, {"formula": "InI3", "space_group": "C2/m", "share_of_atoms": 0.222, "formation_energy_eV_per_atom": -0.614, "structure_is_by_analogy": true}, {"formula": "Hg", "share_of_atoms": 0.111}], "energy_above_that_mixture_meV_per_atom": 105}, "structure": {"cell": {"a": 7.534, "c": 8.065}, "sites": [["Hg", "1a", 0, 0, 0], ["In", "1d", "1/3", "2/3", 0.5], ["Zr", "1f", "2/3", "1/3", 0.5], ["I", "6l", 0.3669, 0.0148, 0.7099]], "relaxed_in": "r²SCAN+rVV10", "before_relaxation": {"source": "a calculated one from the Alexandria database", "space_group": "P312", "cell": {"a": 7.691, "c": 9.354}, "sites": [["Hg", "1a", 0, 0, 0], ["In", "1d", "1/3", "2/3", 0.5], ["Zr", "1f", "2/3", "1/3", 0.5], ["I", "6l", 0.3738, 0.0193, 0.6821]]}}, "notes_on_the_results": {"notes": ["Through its 6 I, Hg shares corners with 6 In and 6 Zr. Through its 6 I, In shares edges with 3 Zr, and corners with 6 Hg. Through its 6 I, Zr shares edges with 3 In, and corners with 6 Hg.", "The crystal's strongest bonds, judged by their lengths, formed layers before its relaxation, and now form a three-dimensional network. A bond that joins them, Hg–I, has shortened from 4.09 to 3.58 Å.", "The formation energy is relative to solid Hg, fcc In, ω-Zr (lower in r²SCAN+rVV10 than its usual form) and solid I₂.", "The magnetic order is undecided, since the lowest states are too close to rank with confidence.", "The gap depends on the order: in r²SCAN+rVV10 and on the same k-points, another state, with a net moment of 1.0 μB per formula unit, has no gap.", "Spin–orbit coupling changes the gap by at most a third, and on average narrows the direct gaps by under a third of the least one, so the bands are taken not to be inverted by it. Its band edges weren't searched for again with spin–orbit coupling, so its gap with that may be too wide.", "In r²SCAN+rVV10, a gap as narrow as this crystal's is often half the real one, or less."], "on_the_method": {"known_error": "On compounds with a large volume per atom in our tests, it missed measured formation enthalpies by 0.06 eV per atom and volumes by 1.7% on average. Its competing phases and elements may have used any of our builds. Put on one zero, their energies agreed within 0.13 meV per atom in nine of ten, but about one magnetic run in fifty ended in another state."}}, "run_times": {"relaxation_and_ground_state": ["The learned potential PET-MAD, first guess at the structure, which DFT may not use (9 atoms): 12 s on 4 vCPUs (AMD EPYC).", "Our DFT code, r²SCAN+rVV10 single point, 6 runs (9 atoms): from 7 s (81 k-points, light settings) to 14 s (81 k-points, spin-polarised, light settings) on 4 vCPUs (AMD EPYC), summing to 70 s.", "Our DFT code, r²SCAN+rVV10 single point, 12 runs (spin-polarised): from 6 s (9 atoms, 100 k-points, light settings) to 41 s (9 atoms, 96 k-points, light settings) on 16 vCPUs, summing to 3.1 min.", "Our DFT code, r²SCAN+rVV10 relaxation, 4 runs (spin-polarised): from 15 s (9 atoms, 294 k-points, 2 steps) to 71 s (9 atoms, 4×4×4 k-mesh, 9 steps) on 16 vCPUs, summing to 2.5 min.", "Our DFT code, r²SCAN+rVV10 single point with band energies, 3 runs (18 atoms, spin-polarised): from 13 s (32 k-points, bands at 10 k-points) to 53 s (147 k-points, bands at 39 k-points) on 16 vCPUs (AMD EPYC), summing to 1.8 min.", "Our DFT code, r²SCAN+rVV10+SOC single point with band energies (18 atoms, 32 k-points, bands at 10 k-points): 35 s on 16 vCPUs (AMD EPYC).", "Together these used 2.2 vCPU-hours."]}}